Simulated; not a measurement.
{"formula": "KHfS2F", "space_group": "P2_1/m", "property": "point defect", "of": {"defect": "K vacancy"}, "method": {"name": "r²SCAN supercell at one k-point, searched from several starting structures in PBEsol, corrected for its size, and set against HSE06's band edges", "program": "VASP 6.6.1, with our DFT code for the band edges and the permittivity, and pydefect 0.10.1 for the correction", "known_error": "This sort of defect wasn't checked systematically, but donors' levels deeper than 0.1 eV were 0.4 eV from measured ones on average, and anion vacancies' 0.6 eV, and localised holes were up to 0.8 eV too deep; formation energies were 0.5 eV off for Schottky and Frenkel pairs, nearly all in halides, and a like calculation of neutral oxygen vacancies was 0.8 eV off."}, "notes": ["Charges from +1 to −1 were calculated, in a supercell of 50 atoms whose images lie 10.3 Å apart. There, at one mean-value k-point, away from Γ, VASP relaxed six defect structures with PBEsol, and then, with r²SCAN, the best at each charge that the defect held. A relaxation stops, often at its first step in the second functional, once it is predicted to gain under 4 meV more in the first or 8 meV in the second, and that gain is counted. One that runs out of steps may have up to 50 meV left. The size correction (after Kumagai and Oba) uses a static permittivity of 6 to 27 by axis.", "The remaining notes are on the crystal's structure and ground state.", "The gap in r²SCAN is typically 20 to 30% too narrow, by our tests."], "caution": "Some of these results are doubtful; see the notes after them.", "structure": {"cell": {"a": 7.565, "b": 3.702, "c": 8.61, "beta": 107.87}, "sites": [["K", "2e", 0.203, 0.25, 0.3039], ["Hf", "2e", 0.3259, 0.25, 0.8231], ["S", "2e", 0.657, 0.25, 0.3662], ["S", "2e", 0.6822, 0.25, 0.9657], ["F", "2e", 0.0506, 0.25, 0.7591]], "relaxed_in": "r²SCAN", "starting_structure": "a guess, made by putting other elements into another crystal's structure, and relaxing or resizing it with learned potentials"}, "values": {"host_band_gap_eV": 2.75, "stable_charges": [0, -1], "further_charges_may_be_stable": true, "transition_levels": [{"charges": "0/-1", "above_valence_band_eV": 0.7, "below_conduction_band_eV": 2.04, "kind": "hole localised at the defect"}], "formation_energy_with_fermi_level_at_valence_band_top_eV": {"0": 1.35, "-1": 2.05}, "formation_energy_with_fermi_level_in_mid_gap_eV": 0.68, "growth_for_these_energies": {"favours_the_defect": "most", "chemical_potentials_from_elements_at_0_K_eV": {"K": -2.8}, "in_equilibrium_with": ["solid KHfF₅ (structure by analogy)", "solid HfS₂ from the Materials Project", "solid HfS₃ from the Materials Project"]}, "opposite_growth": {"chemical_potentials_from_elements_at_0_K_eV": {"K": -1.55}, "in_equilibrium_with": ["solid K₂HfS₂F₂ from our own calculations", "solid KHf₂S₄ (structure by analogy)"], "adds_to_formation_energy_eV": 1.25}, "unpaired_electrons": {"0": 1, "-1": 0}, "capture_of_a_carrier": {"charge_before": 0, "captures": "electron", "zero_phonon_line_eV": 2.04, "relaxation_energy_eV": 0.98, "mean_phonon_energy_meV": 26, "huang_rhys_factor": 37.5, "classical_barrier_to_nonradiative_capture_eV": 0.29, "emission_peak_if_radiative_eV": 1.07, "emission_width_at_300_K_eV": 0.55}}, "ground_state": {"method": "r²SCAN", "program": "our DFT code", "energy_above_hull_meV_per_atom": 0, "magnetic_order": "none"}, "notes_on_the_results": {"notes": ["Aligned by the mean electrostatic potential, HSE06's valence-band top lies 0.34 eV below r²SCAN's, and its conduction-band bottom 0.20 eV above r²SCAN's, whose gap is 2.21 eV with the supercell's settings. These values leave out spin–orbit coupling, which hardly changes the ground state's gap. Unless it is said below, a deep level stays put while those edges move, so its depth changes by that edge's shift.", "At the level (0/−1) the hole is localised on a single S (one with 2 Hf and 2 K neighbours). Its energy is taken from the orbital that it empties, in the distorted cell with that orbital filled, since r²SCAN would spread it out, and moves with the valence-band top from r²SCAN to HSE06. It isn't known whether the defect can turn positive, since no starting structure put a second hole into the first one's distortion.", "At a charge of −1, its 2 nearest F (at first 2.60 Å away) move about 0.05 Å outwards. At a charge of 0 the defect has the localised hole. 76% of its orbital is on one S. The S's 2 bonds to Hf, of 2.47 Å, lengthen by 0.19 Å, and its 2 bonds to K, of 3.26 to 3.30 Å, lengthen by 0.04 Å.", "At a charge of 0 the defect can capture an electron from the conduction-band bottom, which frees 2.04 eV. The atoms then move, by 3.9 amu^½ Å in mass-weighted distance, and give 0.98 eV to phonons, so the emission peaks at 1.07 eV. Of that relaxation, 0.31 eV is the correction for the cell's size, mostly for the ions' polarisation beyond it. The motion and its forces are only those within the cell. By the forces that set off that motion, the phonons' mean energy is 26 meV, and so the Huang–Rhys factor is 38. That makes the band 0.38 eV wide at half its height in the cold, and 0.55 eV at 300 K. The two states' parabolas cross 0.29 eV up, which is the classical barrier to capture without light. Any error in HSE06's gap passes into these energies. Stiff modes rule the phonons' mean energy, so the Huang–Rhys factor is a lower bound. In our tests in GaN, this method's emission peaks were 0.15 to 0.9 eV too low.", "With the Fermi level at the valence-band top, Hf on K's site and a distant vacancy of Hf together cost 1.3 eV less, so there this vacancy may turn into such a pair. By this method a hole also traps itself in the perfect crystal, by 0.26 eV, so no more than the rest of its depth binds it to the defect.", "F₂ is taken as no richer than at 1000 K and 1 bar, and all else is at 0 K. With the Fermi level less than 0.70 eV below the conduction-band bottom its energy is below zero, so it would form until it had pushed the Fermi level back.", "HSE06 often makes so wide a gap too narrow, by a few tenths of an eV or, in the widest, by over 2 eV, so levels may lie further from one edge or both than is given, and one just inside the true gap may be missed. The edges' error also passes into the formation energies of charged states, and of those with a shallow or localised carrier."]}, "run_times": {"this_property": ["Our DFT code, r²SCAN single point (10 atoms, 36 k-points): 15 s on 4 vCPUs (Intel Xeon).", "Our DFT code, HSE06 single point with band energies (10 atoms, 48 k-points, bands at 2 k-points): 1.9 min on 16 vCPUs (Intel Xeon).", "Our DFT code, r²SCAN single point with band energies (10 atoms, 80 k-points, bands at 4 k-points): 20 s on 4 vCPUs (Intel Xeon).", "Our DFT code, r²SCAN DFPT Γ-point phonons, permittivity and Born charges with their ground state (10 atoms, 72 k-points, further k-points of its own for the field's response): 42 s on 16 vCPUs (AMD EPYC).", "pydefect, finite-size charge corrections, 11 runs: 2 to 3 s each on 4 vCPUs (Intel Xeon), summing to 24 s.", "Its runs, timed or not, include those on the perfect crystal, and any on an element, but not those behind its hull of competing phases."]}}